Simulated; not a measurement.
{"property": "formation energy and charge levels of a defect in a 2D semiconductor or insulator", "host": "monolayer BiOCl (matlockite type)", "formula": "BiOCl", "defect": "Bi on a site of Cl", "symbol": "Bi_Cl", "series": ["Atoms on a site of Cl, in monolayer BiOCl, with what is put in changing", "Monolayers with Bi on the site of an anion, with the host changing"], "method": "Plane-wave PAW DFT in our DFT code, on a free-standing monolayer that repeats only in its plane, with no symmetry and no vibrations. r²SCAN+rVV10 made 113 rough relaxations in a cell of 54 sites at one k-point, from different sites, remade bonds, random moves and net spins, and from the lowest neutral shapes among 120 relaxations in the learned potential PET-MAD and in another. r²SCAN+rVV10 relaxed the lowest few at each charge in the main cell of 150 sites at Γ, and HSE06, which has no dispersion here, relaxed the lowest few of those, and each charge's shape at the next. r²SCAN+rVV10 also tried HSE06's lowest. rev-vdW-DF2 relaxed only r²SCAN+rVV10's lowest, or failing that HSE06's. Each of these three functionals has its own lattice, which is held. Forces were brought under 0.025 eV/Å. The charges from −2 to +2 were tried. The screened hybrid is a single point on HSE06's structure. It is r²SCAN with a share of exact exchange that follows the sheet's calculated screening, from 16% at short range to 100% at long range. Spin–orbit coupling is only in the values that name it, which are single points with any moment along the normal. Each listed charge's lowest state in the main cell was tested by our DFT code's search for lower electronic states. A charged cell is corrected to a lone defect by our own form of the dielectric-slab correction (after Komsa and others, Phys. Rev. X 4, 031044), with r²SCAN+rVV10's static polarisabilities and the far atoms' potentials.", "lab_check_and_known_error": "This kind missed its lab check for levels, sites and ionisation energies, and passed it for the type of doping. The levels were measured by tunnelling in Mo and W dichalcogenides on substrates, while these sheets are free, and are themselves uncertain by 0.1 to 0.35 eV. With spin–orbit shifts added, HSE06's one-electron levels missed 21 measured depths by 0.30 eV on average (14% of the gap, against a mark of 10%), mostly by being shallower, and ordered 87% of clearly different pairs rightly. Its charge transition levels missed 12 by 0.29 eV (15%), the screened hybrid's by 0.27 (14%), and both ordered only 55% rightly. HSE06 had the measured type of doping in 24 of 26 cases, and the site, shape or spin in 10 of 14, some of them measured on thicker crystals, and two hosts' ionisation energies missed by 3% on average. Before doubtful measurements were set aside those were 25 of 29, 10 of 15 and, for three hosts, 6%. No formation energy was checked against a measurement. In r²SCAN+rVV10, and mostly in Mo and W dichalcogenides, a cell about twice as large moved formation energies and levels by 0.02 eV on average (under 1% of the mean energy or gap), though a shallow carrier's can move by 0.2. In that functional VASP repeated 49 formation energies to 0.02 eV on average (0.7% of their mean size), and 99 levels to under 0.01 eV (0.3% of the gap). In 59 cases from across this kind, a search with three times the starts found an HSE06 state that was over 0.1 eV lower (4% of a typical gap) at 10 of 195 charges, by up to 0.85 eV, though at none in a Mo or W dichalcogenide.", "definitions": "A defect counts as named while its guests stay near their sites and no other atom leaves its own by most of a bond. Other defects of the same atoms, such as swaps, weren't searched in full. Charge transition levels are thermodynamic, between the lowest shapes and spins found at each charge, and include the weakly screened energy of charging a sheet in vacuum. Of the band gaps, only the screened hybrid's and G₀W₀'s have that energy too, so a level just beyond another method's edge (a negative depth) can be inside a free sheet's gap. The screened hybrid's depths can be a few tenths of an eV too large, as its gap is mostly wider than G₀W₀'s and lacks spin–orbit coupling. A substrate or a dielectric would narrow the gap, and make donors and acceptors shallower. A carrier spreads over the cell if its mean weight on the outer half of the atoms is over 60% of that on all. A charge that is only such a carrier isn't counted, and a method that doesn't hold a charge has no value for its levels. A defect that is positive at mid-gap acts as a donor, and one that is negative as an acceptor, while a neutral one may still be a deep trap. There two charges are given where a level lies within 0.1 eV, and a neutral defect's spread carrier counts as given up. The screening length is 2π times the in-plane polarisability. One-electron levels are Kohn–Sham eigenvalues above that method's valence band, aligned by the far atoms with no charge correction. They're among the ten bands on either side of the last filled one, less those that spread over the cell. Without spin or spin–orbit coupling each holds two electrons. HSE06's solid reservoirs have r²SCAN+rVV10's cells, which are scaled to its own minimum unless they hold layers, chains or molecules. In a limit that is rich in one of the host's elements, the monolayer sets the other's, and no further compound is considered. A method in which the monolayer is unstable against its elements has no such limits. Heights count from the bent sheet, and nearest atoms are in Å from the defect's middle, with z along the normal. Moments are Hirshfeld's. A small v is a vacancy.", "notes": ["Bi_Cl(+1) has another spin within 0.05 eV in HSE06, so its spin is undecided.", "The charge +3 wasn't tried, and may be stable too.", "In HSE06 the charge +1 is stable over less than 0.15 eV, which is within the method's error."], "host_values": {"lattice_constants_Å": {"HSE06": [3.855], "r²SCAN+rVV10": [3.851], "rev-vdW-DF2": [3.877]}, "bonds_in_HSE06_Å": {"Bi–O": [2.3], "Bi–Cl": [3.06]}, "band_gap_eV": {"HSE06": 3.77, "screened hybrid": 4.93, "r²SCAN+rVV10": 3.2, "rev-vdW-DF2": 2.75, "r²SCAN+rVV10 with spin–orbit coupling": 2.85, "G₀W₀ from r²SCAN, on HSE06's structure": 4.82}, "valence_band_from_the_vacuum_eV": {"HSE06": -8.18, "screened hybrid": -8.81, "r²SCAN+rVV10": -7.71, "rev-vdW-DF2": -7.66, "r²SCAN+rVV10 with spin–orbit coupling": -7.74}, "static_screening_length_in_r²SCAN+rVV10_Å": 226.0, "carriers_trapped_by_the_perfect_sheet": {"about": "In the same cells and methods, the sheet with no defect was searched for a pair of holes or of electrons that traps itself, from joined atoms and broken bonds, and in HSE06 for a single carrier, from a few distortions. A positive depth means that they are lower trapped than in the band, and a negative one that the state is metastable. No barrier to trapping was calculated, and none of this was checked against a measurement.", "states": [{"carriers": "two electrons", "structure_in_HSE06": "Of the host's atoms, these have drawn together: Bi–Bi from 3.86 to 3.00 Å. Of the host's atoms, these have drawn apart: Bi–O from 2.30 to 2.90 Å and Bi–O from 2.30 to 2.91 Å.", "transition": "(0/-2)", "below_the_conduction_band_eV": {"HSE06": -0.48, "screened hybrid": 0.02, "r²SCAN+rVV10": -0.71}}, {"carriers": "a hole", "structure_in_HSE06": "No bond is made or broken. The largest moment is 0.16 μB, on Bi.", "transition": "(+1/0)", "above_the_valence_band_eV": {"HSE06": -0.05, "screened hybrid": 0.51}}, {"carriers": "two holes", "structure_in_HSE06": "One O lies 1.30 Å sideways from a site of O, with 1 O at 1.45 Å and 2 Bi at 2.29 Å. From it, that site's other neighbours are 3 O at 3.00 (×2) and 3.87 Å and 2 Bi at 3.45 Å.", "transition": "(+2/0)", "above_the_valence_band_eV": {"HSE06": 0.07, "screened hybrid": 0.5, "r²SCAN+rVV10": -0.53}}]}, "formation_energy_eV_per_formula_unit": {"HSE06": -3.67, "r²SCAN+rVV10": -4.31, "rev-vdW-DF2": -4.11}}, "formation_energy_when_neutral_eV": {"from solid Bi (R-3m) and Cl₂ gas": {"HSE06": 4.01, "r²SCAN+rVV10": 4.33, "rev-vdW-DF2": 4.21}}, "charge_with_the_Fermi_level_at_mid_gap": {"HSE06": "+2", "screened hybrid": "+2 or +1", "r²SCAN+rVV10": "+1", "rev-vdW-DF2": "+2"}, "charges_stable_within_the_gap": {"HSE06": [2, 1, 0, -1, -2], "screened hybrid": [2, 1, 0, -1, -2]}, "charge_transition_levels": [{"transition": "(+2/+1)", "from_the_vacuum_eV": {"HSE06": -5.98, "screened hybrid": -6.43, "r²SCAN+rVV10": -6.39, "rev-vdW-DF2": -6.06, "r²SCAN+rVV10 with spin–orbit coupling": -6.37}, "above_the_valence_band_eV": {"HSE06": 2.2, "screened hybrid": 2.38, "r²SCAN+rVV10": 1.32, "rev-vdW-DF2": 1.6, "r²SCAN+rVV10 with spin–orbit coupling": 1.37}, "below_the_conduction_band_eV": {"HSE06": 1.57, "screened hybrid": 2.56, "r²SCAN+rVV10": 1.87, "rev-vdW-DF2": 1.15, "r²SCAN+rVV10 with spin–orbit coupling": 1.48}}, {"transition": "(+1/0)", "from_the_vacuum_eV": {"HSE06": -5.86, "screened hybrid": -5.85, "r²SCAN+rVV10": -5.83, "rev-vdW-DF2": -6.09, "r²SCAN+rVV10 with spin–orbit coupling": -5.88}, "above_the_valence_band_eV": {"HSE06": 2.32, "screened hybrid": 2.96, "r²SCAN+rVV10": 1.88, "rev-vdW-DF2": 1.57, "r²SCAN+rVV10 with spin–orbit coupling": 1.86}, "below_the_conduction_band_eV": {"HSE06": 1.45, "screened hybrid": 1.98, "r²SCAN+rVV10": 1.31, "rev-vdW-DF2": 1.18, "r²SCAN+rVV10 with spin–orbit coupling": 0.99}}, {"transition": "(0/-1)", "from_the_vacuum_eV": {"HSE06": -5.69, "screened hybrid": -5.66, "r²SCAN+rVV10": -5.55, "rev-vdW-DF2": -5.71, "r²SCAN+rVV10 with spin–orbit coupling": -5.79}, "above_the_valence_band_eV": {"HSE06": 2.49, "screened hybrid": 3.14, "r²SCAN+rVV10": 2.16, "rev-vdW-DF2": 1.95, "r²SCAN+rVV10 with spin–orbit coupling": 1.95}, "below_the_conduction_band_eV": {"HSE06": 1.28, "screened hybrid": 1.79, "r²SCAN+rVV10": 1.03, "rev-vdW-DF2": 0.8, "r²SCAN+rVV10 with spin–orbit coupling": 0.9}}, {"transition": "(-1/-2)", "from_the_vacuum_eV": {"HSE06": -5.38, "screened hybrid": -5.33, "r²SCAN+rVV10": -5.27, "rev-vdW-DF2": -5.45, "r²SCAN+rVV10 with spin–orbit coupling": -5.42}, "above_the_valence_band_eV": {"HSE06": 2.8, "screened hybrid": 3.48, "r²SCAN+rVV10": 2.44, "rev-vdW-DF2": 2.21, "r²SCAN+rVV10 with spin–orbit coupling": 2.32}, "below_the_conduction_band_eV": {"HSE06": 0.97, "screened hybrid": 1.46, "r²SCAN+rVV10": 0.75, "rev-vdW-DF2": 0.55, "r²SCAN+rVV10 with spin–orbit coupling": 0.53}}], "agreement_of_the_methods": "HSE06, r²SCAN+rVV10 and rev-vdW-DF2 agree on the sign of the formation energy from the elements, and span 0.32 eV, or 7% of the largest. HSE06, screened hybrid, r²SCAN+rVV10 and rev-vdW-DF2 disagree on its charge at mid-gap, though a level lies close to there. From the vacuum, the 4 functionals' (+2/+1) levels span 0.45 eV, or 12% of HSE06's gap. From the vacuum, the 4 functionals' (+1/0) levels span 0.26 eV, or 7% of HSE06's gap. From the vacuum, the 4 functionals' (0/-1) levels span 0.16 eV, or 4% of HSE06's gap. From the vacuum, the 4 functionals' (-1/-2) levels span 0.18 eV, or 5% of HSE06's gap.", "states": [{"charge": 2, "method": "HSE06", "net_spin_μB": 0, "structure": "One Cl lies 0.95 Å outwards and 1.21 Å sideways from a site of Cl, with 1 Bi at 2.57 Å. From it, that site's other neighbours are 4 Bi at 3.19, 3.22, 4.45 and 4.49 Å and 4 O at 3.66, 4.23, 4.26 and 4.76 Å. One Cl lies 0.98 Å outwards and 1.27 Å sideways from a site of Cl, with 1 Bi at 2.57 Å. From it, that site's other neighbours are 4 Bi at 3.20, 3.22, 4.51 and 4.54 Å and 4 O at 3.67, 4.26, 4.29 and 4.81 Å. One Bi lies 1.37 Å outwards and 0.12 Å sideways from a site of Cl, with 2 Cl at 2.57 Å. From it, that site's other neighbours are 4 Bi at 3.89, 3.91, 3.97 and 3.99 Å and 4 O at 4.39, 4.42, 4.50 and 4.53 Å.", "Bader_charges_e": ["Cl -0.62", "Cl -0.61", "Bi +0.74"], "one_electron_levels_in_the_gap_eV": {"HSE06": ["1.95: filled, 76% on Bi, 15% on Cl, 8% on O"], "r²SCAN+rVV10 with spin–orbit coupling": ["1.49 (×2): filled"]}, "charge_correction_eV": 2.35, "nearest_atoms": ["Cl -1.33 1.33 3.61", "Cl 1.30 -1.35 3.64", "Bi -1.24 -1.21 4.02", "Bi -3.23 -3.25 1.23", "Bi 0.66 0.64 1.17", "Bi -3.29 0.57 1.21", "Bi 0.60 -3.32 1.21", "Bi -3.29 4.53 1.23", "Bi 4.56 -3.31 1.23", "Bi 0.70 4.55 1.24", "Bi 4.57 0.68 1.24", "O 2.57 0.59 0.03", "O 0.62 2.54 0.03", "O 2.56 -3.23 0.03", "O -1.30 4.46 0.03", "O 4.48 -1.32 0.03", "O -3.21 2.54 0.03", "O -1.29 0.62 0.03", "O 0.64 -1.32 0.03", "O -1.30 -3.24 -0.02", "O -3.22 -1.32 -0.02", "Cl -1.30 -5.12 2.69", "Cl -5.10 -1.32 2.69", "Cl 2.56 2.53 2.65", "Cl 2.54 -5.17 2.64", "Cl -5.15 2.51 2.64", "Cl -1.29 6.40 2.65", "Cl 6.43 -1.31 2.65", "Bi 2.59 -1.34 -1.26", "Bi -1.31 2.57 -1.26"]}, {"charge": 1, "method": "HSE06", "net_spin_μB": 3, "structure": "One Bi lies 1.32 Å outwards from a site of Cl, with 4 Bi at 3.94 Å. From it, that site's other neighbours are 4 O at 4.40 Å.", "largest_moments_μB": ["Bi 2.46", "Bi 0.07", "Bi 0.07", "Bi 0.07", "Bi 0.07"], "Bader_charges_e": ["Bi +0.19"], "one_electron_levels_in_the_gap_eV": {"HSE06": ["0.61: up, filled, 85% on Bi, 11% on O", "0.99 (×2): up, filled, 86% on Bi, 9% on Cl, 5% on O", "3.01: down, empty, 81% on Bi, 14% on O", "3.54 (×2): down, empty, 83% on Bi, 10% on Cl, 7% on O"], "r²SCAN+rVV10 with spin–orbit coupling": ["0.08: filled", "0.25: filled", "1.49: filled", "2.30: empty", "2.37: empty"]}, "charge_correction_eV": 0.65, "nearest_atoms": ["Bi 0.00 0.00 3.98", "Bi -1.98 -1.98 1.22", "Bi -1.98 1.99 1.22", "Bi 1.98 -1.98 1.22", "Bi 1.98 1.99 1.22", "O 0.00 -1.91 0.03", "O 0.00 1.92 0.03", "O -1.92 0.00 0.03", "O 1.92 0.00 0.03", "Cl 0.00 3.86 2.68", "Cl 0.00 -3.85 2.68", "Cl 3.86 0.00 2.68", "Cl -3.86 0.00 2.68", "Bi 0.00 0.01 -1.24"], "next_states_found": [{"higher_by_eV": {"HSE06": 0.02}, "net_spin_μB": 1, "structure": "One Bi lies 1.35 Å outwards and 1.20 Å sideways from a site of Cl, with 1 Cl at 2.61 Å and 2 Bi at 3.47 Å. From it, that site's other neighbours are 4 O at 4.06, 4.61 (×2) and 5.08 Å and 2 Bi at 4.68 Å."}, {"higher_by_eV": {"HSE06": 1.21}, "net_spin_μB": 1, "structure": "One Cl lies 0.99 Å outwards and 1.25 Å sideways from a site of Cl, with 1 Bi at 2.57 Å. From it, that site's other neighbours are 4 Bi at 3.21, 3.25, 4.48 and 4.53 Å and 4 O at 3.68, 4.26, 4.30 and 4.80 Å. One Cl lies 1.00 Å outwards and 1.27 Å sideways from a site of Cl, with 1 Bi at 2.57 Å. From it, that site's other neighbours are 4 Bi at 3.22, 3.25, 4.51 and 4.55 Å and 4 O at 3.70, 4.29, 4.31 and 4.83 Å. One Bi lies 1.31 Å outwards and 0.08 Å sideways from a site of Cl, with 2 Cl at 2.57 Å. From it, that site's other neighbours are 4 Bi at 3.88 (×2) and 3.92 (×2) Å and 4 O at 4.37 (×2) and 4.46 (×2) Å."}]}, {"charge": 0, "method": "HSE06", "net_spin_μB": 2, "structure": "One Bi lies 0.97 Å outwards and 0.11 Å sideways from a site of Cl, with 1 Bi at 3.19 Å. From it, that site's other neighbours are 3 Bi at 3.69 (×2) and 3.78 Å and 4 O at 4.04 (×2) and 4.15 (×2) Å.", "largest_moments_μB": ["Bi 1.54", "Bi 0.08", "Bi 0.07", "Bi 0.07"], "Bader_charges_e": ["Bi -0.04"], "one_electron_levels_in_the_gap_eV": {"HSE06": ["1.02: up, filled, 82% on Bi, 13% on O, 5% on Cl", "1.22: up, filled, 79% on Bi, 11% on O, 10% on Cl", "1.28: up, filled, 82% on Bi, 10% on Cl, 8% on O", "1.53: down, filled, 78% on Bi, 16% on O, 6% on Cl", "3.12: down, empty, 80% on Bi, 12% on O, 8% on Cl", "3.29: down, empty, 79% on Bi, 11% on Cl, 10% on O"], "r²SCAN+rVV10 with spin–orbit coupling": ["0.32: filled", "0.75: filled", "1.66: filled", "1.71: filled", "2.24: empty", "2.72: empty"]}, "nearest_atoms": ["Bi 0.00 0.00 3.66", "Bi -1.65 -1.64 1.48", "Bi 2.07 -1.87 1.25", "Bi -1.87 2.07 1.25", "Bi 2.06 2.06 1.24", "O -1.84 0.10 0.06", "O 0.10 -1.83 0.06", "O 0.09 2.01 0.03", "O 2.01 0.09 0.03", "Cl -3.77 0.07 2.70", "Cl 0.06 -3.77 2.70", "Cl 0.09 3.95 2.69", "Cl 3.95 0.09 2.69", "Bi 0.10 0.11 -1.23"], "next_states_found": [{"higher_by_eV": {"HSE06": 0.06}, "net_spin_μB": 2, "structure": "One Bi lies 0.95 Å outwards from a site of Cl, with 4 Bi at 3.56 (×2) and 3.58 (×2) Å. From it, that site's other neighbours are 4 O at 4.10 Å."}]}, {"charge": -1, "method": "HSE06", "net_spin_μB": 1, "structure": "One Bi lies 0.80 Å outwards from a site of Cl, with 2 Bi at 3.12 Å. From it, that site's other neighbours are 2 Bi at 3.58 Å and 4 O at 3.92 Å. Of the host's atoms, these have drawn apart: Bi–O from 2.30 to 2.77 Å (×4).", "largest_moments_μB": ["Bi 0.73", "Bi 0.07", "Bi 0.07"], "Bader_charges_e": ["Bi -0.23"], "one_electron_levels_in_the_gap_eV": {"HSE06": ["1.15: up, filled, 79% on Bi, 15% on O, 6% on Cl", "1.32: up, filled, 76% on Bi, 14% on O, 10% on Cl", "1.45: up, filled, 79% on Bi, 11% on Cl, 10% on O", "1.36: down, filled, 79% on Bi, 16% on O, 5% on Cl", "1.47: down, filled, 76% on Bi, 15% on O, 10% on Cl", "3.08: down, empty, 77% on Bi, 11% on Cl, 11% on O"], "r²SCAN+rVV10 with spin–orbit coupling": ["0.34: filled", "0.53: filled", "1.41 (×2): filled", "1.55: filled", "2.30: empty"]}, "charge_correction_eV": 0.5, "nearest_atoms": ["Bi 0.00 0.00 3.51", "Bi 1.72 -1.72 1.55", "Bi -1.72 1.72 1.55", "Bi -1.98 -1.98 1.28", "Bi 1.98 1.98 1.28", "O -0.01 -1.93 0.09", "O 0.01 1.93 0.09", "O 1.93 0.01 0.09", "O -1.93 -0.01 0.09", "Bi 0.00 0.00 -1.18", "Cl -0.03 3.86 2.72", "Cl 0.03 -3.86 2.72", "Cl 3.86 -0.03 2.72", "Cl -3.86 0.03 2.72"], "next_states_found": [{"higher_by_eV": {"HSE06": 0.12}, "net_spin_μB": 1, "structure": "One Bi lies 0.74 Å outwards and 0.05 Å sideways from a site of Cl, with 2 Bi at 3.10 Å. From it, that site's other neighbours are 2 Bi at 3.57 Å and 4 O at 3.81, 3.89 (×2) and 3.91 Å."}]}, {"charge": -2, "method": "HSE06", "net_spin_μB": 0, "structure": "One Bi lies 0.64 Å outwards from a site of Cl, with 4 Bi at 3.14 (×3) and 3.17 Å. From it, that site's other neighbours are 4 O at 3.79 Å.", "Bader_charges_e": ["Bi -0.49"], "one_electron_levels_in_the_gap_eV": {"HSE06": ["1.26: filled, 77% on Bi, 17% on O, 6% on Cl", "1.53 (×2): filled, 74% on Bi, 16% on O, 10% on Cl"], "r²SCAN+rVV10 with spin–orbit coupling": ["0.42 (×2): filled", "1.36 (×2): filled", "1.47 (×2): filled"]}, "charge_correction_eV": 2.13, "nearest_atoms": ["Bi 0.00 0.00 3.37", "Bi 1.79 1.79 1.52", "Bi 1.79 -1.79 1.51", "Bi -1.79 1.79 1.51", "Bi -1.81 -1.81 1.49", "O 0.00 1.94 0.12", "O 1.94 0.00 0.12", "O 0.00 -1.94 0.11", "O -1.93 0.00 0.11", "Bi 0.00 0.00 -1.16", "Cl 0.00 3.88 2.74", "Cl 3.89 0.00 2.74", "Cl 0.00 -3.88 2.74", "Cl -3.88 0.00 2.74"]}], "lowest_neutral_shapes_of_the_search": [{"method": "r²SCAN+rVV10, roughly, in the small cell", "above_the_lowest_eV": 0.0, "net_spin_μB": 2, "structure": "One Bi lies 0.92 Å outwards and 0.08 Å sideways from a site of Cl, with 2 Bi at 3.32 and 3.58 Å. From it, that site's other neighbours are 2 Bi at 3.60 and 3.66 Å and 4 O at 4.02, 4.04 and 4.08 (×2) Å."}, {"method": "r²SCAN+rVV10, roughly, in the small cell", "above_the_lowest_eV": 0.28, "net_spin_μB": 0, "structure": "One Cl lies 0.81 Å beyond the sheet's outer plane of atoms, leaning from its nearest atom, with 1 Bi at 2.72 Å. One Bi lies 0.90 Å outwards and 0.31 Å sideways from a site of Cl, with 1 Cl at 2.72 Å and 2 Bi at 3.20 Å. From it, that site's other neighbours are 2 Bi at 3.79 Å and 4 O at 3.85, 4.12 (×2) and 4.14 Å. A site of Cl is empty, and around it Bi–O is 2.29 (×2) and 2.31 (×6) Å, against 2.30 Å in the perfect sheet. Those two sites are 3.85 Å apart, in one plane of atoms."}, {"method": "r²SCAN+rVV10, roughly, in the small cell", "above_the_lowest_eV": 0.31, "net_spin_μB": 0, "structure": "One Bi lies 0.92 Å outwards and 0.51 Å sideways from a site of Cl, with 1 Cl at 2.72 Å and 2 Bi at 3.18 Å. From it, that site's other neighbours are 4 O at 3.78, 4.13 (×2) and 4.29 Å and 2 Bi at 3.91 Å. Of the host's atoms, these have drawn apart: Bi–Cl from 3.06 to 3.78 Å and Bi–Cl from 3.06 to 3.79 Å."}, {"method": "r²SCAN+rVV10, roughly, in the small cell", "above_the_lowest_eV": 0.32, "net_spin_μB": 0, "structure": "One Bi lies 0.85 Å outwards and 0.33 Å sideways from a site of Cl, with 1 Cl at 2.72 Å and 2 Bi at 3.20 and 3.23 Å. From it, that site's other neighbours are 2 Bi at 3.73 and 3.75 Å and 4 O at 3.79, 4.08 (×2) and 4.14 Å. Of the host's atoms, these have drawn apart: Bi–Cl from 3.06 to 3.93 Å and Bi–Cl from 3.06 to 3.94 Å."}], "run_times": ["r²SCAN+rVV10 single point in our DFT code (54 atoms): 20 s on 4 vCPUs (AMD EPYC).", "r²SCAN+rVV10 rough relaxations of the search, up to eight in turn, in our DFT code, 21 runs (54 atoms): 123 to 1,199 s each on 4 vCPUs (AMD EPYC, Intel Xeon).", "relaxations with a learned potential, and not DFT (54 atoms): 14 s on one shared H100.", "relaxations with the learned potential PET-MAD, and not DFT (54 atoms): 218 s on 16 vCPUs (AMD EPYC).", "r²SCAN+rVV10 single point in our DFT code, 7 runs (150 atoms): 66 to 249 s each on 16 vCPUs (AMD EPYC, Intel Xeon).", "r²SCAN+rVV10 relaxation in our DFT code, 12 runs (150 atoms): 173 to 591 s each on 16 vCPUs (AMD EPYC, AMD EPYC 9755, Intel Xeon).", "HSE06 single point in our DFT code (150 atoms): 15 s on one H200.", "HSE06 relaxation in our DFT code, 12 runs (150 atoms): 330 to 6,081 s each on 16 vCPUs (AMD EPYC, AMD EPYC 9755, Intel Xeon).", "HSE06 relaxation in our DFT code, 5 runs (150 atoms): 22 to 28 s each on one H200.", "HSE06 search for a lower electronic state in our DFT code, in which at least one calculation stopped for want of memory, 5 runs (150 atoms): 646 to 2,947 s each on 16 vCPUs (AMD EPYC 9755, AMD EPYC 9R45, Intel Xeon 6975P-C).", "HSE06 search for a lower electronic state in our DFT code, 5 runs (150 atoms): 1,003 to 2,726 s each on 60 vCPUs (Intel Xeon).", "r²SCAN+rVV10 search for a lower electronic state in our DFT code, 5 runs (150 atoms): 175 to 954 s each on 16 vCPUs (AMD EPYC, AMD EPYC 9755, Intel Xeon).", "screened hybrid single point in our DFT code (150 atoms): 45 s on one H200.", "screened hybrid single point with a search for a lower electronic state in our DFT code, 5 runs (150 atoms): 1,636 to 7,937 s each on 32 vCPUs (AMD EPYC, AMD EPYC 9755, Intel Xeon).", "rev-vdW-DF2 single point in our DFT code (150 atoms): 45 s on 16 vCPUs (AMD EPYC).", "rev-vdW-DF2 relaxation with a search for a lower electronic state in our DFT code, 5 runs (150 atoms): 132 to 938 s each on 16 vCPUs (AMD EPYC, Intel Xeon).", "r²SCAN+rVV10 spin–orbit single point in our DFT code (150 atoms): 15 s on one H200.", "r²SCAN+rVV10 spin–orbit single point with a search for a lower electronic state in our DFT code, 5 runs (150 atoms): 286 to 1,951 s each on 32 vCPUs (AMD EPYC, AMD EPYC 9755, Intel Xeon).", "HSE06 search for a lower electronic state in our DFT code, 2 runs (150 atoms): 845 to 1,196 s each on 32 vCPUs (AMD EPYC)."]}